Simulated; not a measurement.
{"material": "amorphous SiO₂/largely crystalline HfO₂ with an oxide layer of 50% Ca and 50% Nb, at 3.6×10¹⁴ cations/cm²", "family": "thinner and thicker dipole layers between amorphous silica and largely crystalline hafnia", "design": {"dopant": "Ca", "codopant": "Nb", "share": 50, "cations": 4}, "added_cations_1e14_per_cm2": {"Ca": 1.81, "Nb": 1.81}, "method": "Learned potentials made this structure. NEP89 quenched the two films, and PET-MAD relaxed them, and then, with every mass set to 25 u, melted the middle of the stack at 5000 K, held it at 3200 K for 4.5 ps, cooled it to 1400 K in 9 ps and then to 100 K, and relaxed it. r²SCAN at 500 eV (PAW, Γ point, dipole correction) then relaxed it for up to 12 steps, towards 0.12 eV/Å. Atoms tagged 0 stayed where the potentials put them, and those tagged 2 moved as one body. The undoped stacks' and crystalline oxides' values were calculated beforehand in the DFT code, with the same PAW files. A threshold shift is the vacuum step of a blank, which is the same stack with a layer of HfO₂, less this stack's. The blank's layer has as many cations as this one. What HSE06 adds to the blank is taken from a blank with eight. No cell was tested for whether bonds still join the silica to the hafnia.", "check_against_measurements": "At this dose the method failed its check. With La, Al and Y, mean shifts from the blank were 0.165 V off, where predicting no shift gives 0.166, though the three came out in the measured order. From the stack with no layer, which wasn't the check's zero, they were 0.05 V off. The measured values were interpolated or scaled from other doses, and the other elements and quantities are unchecked at this one. No measured shift was compared for Ca. No measured shift was compared for Nb.", "limits": "There is no silicon channel, gate metal or fixed charge, and the layer was put at the interface by hand. The potentials have no explicit long-range electrostatics. PET-MAD's energies favour large dipoles more than r²SCAN's do, so it probably exaggerates differences between layers. The slab's free faces can set its gap. The melt's height is fixed by an assumed volume for each oxide, which the added thickness mostly repeats.", "note": "This is one small glass. Its step scatters from glass to glass by 0.6 to 1.2 V, depending on the layer, so only the mean of many is a prediction. A state's shares are as the DFT code divides it among the atoms, and another division would give other shares.", "zero_of_the_shifts": "The blank only adds HfO₂ to HfO₂, which should shift nothing, yet its vacuum step lies 0.21 ± 0.05 V from that of the stack with no layer, for an unknown cause. So the zero of these shifts is unsure by about that much, and those from the blank were mostly more negative than the measured ones.", "threshold_shift_of_all_cells_V": {"mean": -0.224, "standard_error": 0.067, "cells": 128, "mean_from_the_stack_with_no_layer": -0.011}, "r2SCAN": {"vacuum_step_hafnia_less_silica_eV": -0.547, "slab_gap_eV": 3.129, "highest_filled_state_shares": {"O": 0.95, "Si": 0.0, "Hf": 0.05, "Ca": 0.0, "Nb": 0.0}, "lowest_empty_state_shares": {"O": 0.35, "Si": 0.02, "Hf": 0.02, "Ca": 0.0, "Nb": 0.62}, "threshold_shift_V": -1.347, "largest_force_left_eV_per_angstrom": 0.109, "dopants": {"Ca": {"effective_coordination_number": 4.72, "oxygen_bond_angstrom": 2.313, "share_of_its_oxygens_on_Si": 0.2, "share_of_its_oxygens_on_Hf": 0.9}, "Nb": {"effective_coordination_number": 4.66, "oxygen_bond_angstrom": 1.906, "share_of_its_oxygens_on_Si": 0.5, "share_of_its_oxygens_on_Hf": 0.25}}, "Si_O_Si_bridges": 45, "oxygens_on_one_Si": 6, "O_O_bonds": 0}, "structure_from_the_learned_potentials": {"cell_angstrom": [10.5, 10.5, 28.0], "elements": "O O O Si O Si O Si O O O Si Si O Si O Si O O Si O O O Si Si O O O Si Si O Si O Si O Si O Si O Si O O Si O Si O O O O Si O O O O O O O O O O Si O Si O Si O O O O O Si O O O O O Hf O Hf Hf Hf Hf O O O O Hf O O Hf O O Hf O O Hf O O Hf O O O Hf O O O O Hf O Hf Hf O O O Hf O Hf O Hf O Hf O O Hf O O O O O O O O O O Hf Hf O Hf O Hf O O Hf O O Ca O Ca O O O O Nb O Nb", "tags": "00010110010111000001011011011100011010101001101101001010110000110101000111112111221121212222221222112111212122122211121211122221211211212212211211111111111", "positions_angstrom": [[5.747, 2.725, 7.705], [1.735, 3.892, 5.736], [0.318, 4.396, 7.883], [6.217, 3.143, 9.224], [6.294, 5.914, 7.565], [4.875, 4.453, 11.542], [1.586, 3.973, 10.153], [0.259, 4.372, 6.256], [9.318, 0.576, 5.475], [8.304, 5.706, 12.296], [5.131, 6.697, 5.469], [10.27, 9.419, 13.74], [0.578, 4.985, 9.351], [4.325, 2.01, 13.692], [8.843, 1.992, 6.135], [10.344, 5.91, 5.852], [7.461, 5.685, 8.667], [9.013, 8.357, 6.115], [1.593, 8.544, 7.839], [6.546, 9.184, 11.07], [6.5, 4.325, 5.514], [5.509, 8.797, 9.9], [9.544, 9.905, 12.365], [5.953, 2.95, 6.116], [1.385, 8.086, 9.378], [6.921, 7.986, 12.125], [3.918, 0.04, 8.702], [9.702, 4.996, 10.216], [9.412, 4.615, 11.767], [4.141, 8.93, 9.07], [9.634, 3.344, 5.645], [9.035, 6.769, 6.317], [1.346, 0.962, 8.507], [1.812, 3.84, 11.758], [5.967, 3.551, 12.313], [6.416, 5.857, 5.936], [0.146, 8.77, 10.195], [2.049, 9.017, 6.356], [6.745, 2.07, 10.367], [10.226, 0.905, 8.538], [7.206, 6.482, 10.026], [4.352, 7.884, 7.808], [3.193, 3.701, 6.464], [1.192, 6.48, 9.371], [7.017, 6.458, 11.629], [0.735, 9.336, 5.499], [2.858, 8.459, 9.991], [5.484, 5.928, 11.904], [9.304, 1.963, 7.704], [7.158, 2.519, 11.926], [8.743, 6.346, 7.889], [9.842, 10.011, 7.811], [0.444, 4.548, 12.423], [4.4, 3.028, 5.551], [7.961, 9.554, 10.371], [3.531, 5.275, 6.945], [5.012, 4.008, 9.964], [3.314, 4.487, 12.041], [7.236, 1.981, 5.8], [2.794, 10.474, 6.464], [9.833, 9.723, 6.211], [7.792, 6.409, 5.361], [9.518, 9.831, 10.759], [8.654, 3.187, 11.933], [3.943, 6.858, 6.572], [9.832, 0.791, 10.099], [7.516, 4.09, 8.984], [1.022, 10.476, 13.857], [2.828, 7.73, 5.758], [3.059, 2.506, 7.587], [2.815, 0.906, 7.816], [5.726, 10.227, 11.99], [4.426, 7.892, 16.82], [7.144, 1.488, 13.183], [1.885, 2.318, 12.323], [0.273, 7.754, 16.739], [0.51, 5.62, 22.208], [9.946, 2.137, 16.42], [9.371, 4.104, 16.806], [0.405, 1.786, 18.167], [2.262, 8.285, 21.104], [7.509, 5.621, 22.208], [9.805, 5.247, 15.32], [5.952, 5.684, 18.4], [7.511, 6.873, 20.625], [5.867, 0.376, 18.508], [9.26, 8.284, 21.107], [5.708, 2.868, 18.978], [7.508, 4.149, 20.821], [5.757, 3.033, 21.11], [0.509, 9.4, 20.821], [9.258, 4.473, 22.636], [7.511, 0.369, 22.214], [7.508, 1.622, 20.633], [8.229, 0.315, 17.433], [0.51, 0.368, 22.215], [5.764, 9.722, 22.636], [2.26, 4.471, 22.638], [2.46, 3.89, 16.505], [3.639, 10.368, 17.33], [7.512, 9.402, 20.817], [2.214, 5.263, 15.11], [7.594, 6.925, 18.548], [7.396, 3.063, 16.849], [5.755, 1.665, 22.587], [2.278, 2.296, 18.779], [2.258, 6.913, 22.576], [0.706, 6.684, 15.101], [5.76, 6.916, 22.578], [4.008, 5.621, 22.206], [5.638, 4.199, 17.066], [4.006, 4.148, 20.818], [9.258, 9.72, 22.639], [9.261, 1.663, 22.587], [2.194, 8.918, 17.085], [7.45, 8.207, 16.909], [5.762, 9.378, 17.171], [2.257, 1.661, 22.589], [9.361, 9.149, 17.155], [5.757, 4.475, 22.632], [4.114, 1.503, 18.448], [3.57, 5.135, 17.63], [2.072, 2.176, 15.333], [2.258, 3.03, 21.113], [0.509, 6.872, 20.623], [4.01, 6.873, 20.623], [2.262, 9.719, 22.634], [8.672, 5.423, 18.056], [9.262, 6.914, 22.58], [0.641, 10.298, 17.622], [2.507, 7.987, 18.805], [0.509, 1.621, 20.631], [0.778, 3.92, 17.529], [2.336, 7.969, 15.354], [9.258, 3.033, 21.112], [4.189, 6.793, 18.538], [4.007, 1.622, 20.631], [5.762, 8.285, 21.104], [9.089, 8.298, 18.97], [4.012, 0.368, 22.214], [4.014, 9.401, 20.82], [9.242, 2.643, 18.968], [7.428, 1.76, 18.52], [0.51, 4.148, 20.821], [5.77, 8.179, 18.991], [8.278, 1.204, 15.233], [5.481, 5.106, 15.438], [4.099, 6.638, 14.824], [4.213, 2.724, 16.83], [9.354, 9.7, 15.06], [3.635, 10.159, 13.886], [0.132, 7.858, 13.613], [5.339, 0.473, 13.7], [6.095, 10.445, 15.363], [2.429, 1.246, 13.831]]}, "structure_after_r2SCAN": {"cell_angstrom": [10.5, 10.5, 28.0], "elements": "O O O Si O Si O Si O O O Si Si O Si O Si O O Si O O O Si Si O O O Si Si O Si O Si O Si O Si O Si O O Si O Si O O O O Si O O O O O O O O O O Si O Si O Si O O O O O Si O O O O O Hf O Hf Hf Hf Hf O O O O Hf O O Hf O O Hf O O Hf O O Hf O O O Hf O O O O Hf O Hf Hf O O O Hf O Hf O Hf O Hf O O Hf O O O O O O O O O O Hf Hf O Hf O Hf O O Hf O O Ca O Ca O O O O Nb O Nb", "tags": "00010110010111000001011011011100011010101001101101001010110000110101000111112111221121212222221222112111212122122211121211122221211211212212211211111111111", "positions_angstrom": [[5.747, 2.725, 7.705], [1.735, 3.892, 5.736], [0.318, 4.396, 7.883], [6.227, 3.138, 9.211], [6.294, 5.914, 7.565], [4.906, 4.429, 11.52], [1.594, 3.93, 10.135], [0.259, 4.372, 6.256], [9.318, 0.576, 5.475], [8.329, 5.716, 12.292], [5.131, 6.697, 5.469], [10.418, 9.207, 13.506], [0.615, 4.973, 9.349], [4.378, 1.921, 13.474], [8.843, 1.992, 6.135], [10.344, 5.91, 5.852], [7.461, 5.685, 8.667], [9.013, 8.357, 6.115], [1.593, 8.544, 7.839], [6.587, 9.143, 10.967], [6.5, 4.325, 5.514], [5.53, 8.737, 9.833], [9.515, 9.762, 12.267], [5.953, 2.95, 6.116], [1.427, 8.046, 9.366], [6.917, 7.989, 12.085], [3.918, 0.04, 8.702], [9.738, 5.051, 10.205], [9.458, 4.649, 11.755], [4.146, 8.929, 9.06], [9.634, 3.344, 5.645], [9.035, 6.769, 6.317], [1.346, 0.962, 8.507], [1.842, 3.809, 11.741], [6.04, 3.552, 12.249], [6.416, 5.857, 5.936], [0.163, 8.706, 10.135], [2.049, 9.017, 6.356], [6.784, 2.053, 10.311], [10.226, 0.905, 8.538], [7.187, 6.452, 10.035], [4.352, 7.884, 7.808], [3.193, 3.701, 6.464], [1.287, 6.439, 9.334], [7.03, 6.447, 11.641], [0.735, 9.336, 5.499], [2.878, 8.457, 9.994], [5.492, 5.913, 11.934], [9.304, 1.963, 7.704], [7.228, 2.525, 11.851], [8.743, 6.346, 7.889], [9.842, 10.011, 7.811], [0.501, 4.581, 12.39], [4.4, 3.028, 5.551], [7.989, 9.456, 10.225], [3.531, 5.275, 6.945], [5.023, 4.005, 9.939], [3.348, 4.457, 12.001], [7.236, 1.981, 5.8], [2.794, 10.474, 6.464], [9.833, 9.723, 6.211], [7.792, 6.409, 5.361], [9.523, 9.754, 10.667], [8.712, 3.211, 11.854], [3.943, 6.858, 6.572], [9.832, 0.75, 10.091], [7.516, 4.09, 8.984], [1.168, 10.27, 13.544], [2.828, 7.73, 5.758], [3.059, 2.506, 7.587], [2.815, 0.906, 7.816], [5.798, 10.258, 11.812], [4.658, 7.684, 16.48], [7.233, 1.459, 13.058], [1.89, 2.298, 12.301], [0.532, 7.535, 16.402], [0.779, 5.419, 21.871], [10.177, 1.947, 16.067], [9.601, 3.907, 16.488], [0.665, 1.586, 17.793], [2.53, 8.083, 20.767], [7.777, 5.42, 21.871], [9.974, 5.089, 15.017], [6.201, 5.493, 18.062], [7.779, 6.672, 20.288], [6.133, 0.185, 18.174], [9.528, 8.083, 20.77], [5.968, 2.672, 18.641], [7.776, 3.948, 20.484], [6.025, 2.832, 20.774], [0.777, 9.198, 20.484], [9.526, 4.272, 22.299], [7.779, 0.167, 21.877], [7.776, 1.421, 20.296], [8.532, 0.116, 17.167], [0.778, 0.166, 21.878], [6.032, 9.52, 22.299], [2.528, 4.27, 22.301], [2.714, 3.675, 16.258], [3.897, 10.151, 17.033], [7.78, 9.201, 20.48], [2.426, 5.003, 14.832], [7.847, 6.715, 18.221], [7.65, 2.852, 16.51], [6.023, 1.464, 22.25], [2.546, 2.13, 18.396], [2.526, 6.712, 22.239], [0.932, 6.461, 14.774], [6.028, 6.715, 22.241], [4.276, 5.419, 21.87], [5.905, 3.996, 16.738], [4.274, 3.946, 20.481], [9.526, 9.518, 22.302], [9.529, 1.462, 22.25], [2.467, 8.697, 16.729], [7.708, 8.011, 16.605], [6.011, 9.154, 16.882], [2.525, 1.46, 22.252], [9.65, 8.948, 16.885], [6.025, 4.274, 22.296], [4.378, 1.3, 18.116], [3.825, 4.912, 17.345], [2.233, 1.838, 15.265], [2.526, 2.829, 20.776], [0.777, 6.671, 20.286], [4.278, 6.672, 20.286], [2.53, 9.517, 22.297], [8.908, 5.196, 17.766], [9.53, 6.713, 22.243], [0.926, 10.087, 17.275], [2.762, 7.785, 18.456], [0.778, 1.419, 20.294], [0.999, 3.729, 17.206], [2.575, 7.72, 14.99], [9.526, 2.831, 20.775], [4.439, 6.59, 18.21], [4.275, 1.42, 20.294], [6.03, 8.083, 20.767], [9.359, 8.061, 18.658], [4.28, 0.167, 21.877], [4.282, 9.199, 20.483], [9.51, 2.444, 18.625], [7.692, 1.566, 18.205], [0.778, 3.946, 20.484], [6.014, 7.979, 18.66], [8.502, 0.991, 14.973], [5.747, 4.924, 15.123], [4.336, 6.411, 14.461], [4.495, 2.513, 16.485], [9.559, 9.471, 14.844], [3.793, 10.039, 13.768], [0.306, 7.662, 13.304], [5.459, 0.417, 13.557], [6.312, 10.313, 15.13], [2.536, 1.074, 13.675]]}, "run_times": ["melt and quench of 2 cells with the learned potential PET-MAD, 64 runs (155 atoms): 2,238 to 5,243 s each on 4 vCPUs (AMD EPYC, Intel Xeon).", "r²SCAN relaxation, 128 runs (155 atoms): 98 to 640 s each on 16 vCPUs (AMD EPYC, Intel Xeon).", "HSE06 single point, 4 runs (155 atoms): 400 to 647 s each on 16 vCPUs (AMD EPYC)."]}